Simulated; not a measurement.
{"formula": "Ca5PbS6", "space_group": "C2/m", "property": "orbital make-up of the electronic states", "method": {"name": "r²SCAN, with Löwdin's projections of the states", "program": "our DFT code", "known_error": "In our tests on 61 crystals, our DFT code and VASP agreed within 0.05 eV on a centre and 1 point on a share nine times in ten, but another choice of orbitals often changes a share by 10 to 60% of itself, and typically moves a centre by 0.1 eV, or by 0.3 for an early metal's d and 0.7 for a metal's p."}, "notes": ["Our DFT code projects the states on free atoms' orbitals, made orthogonal by Löwdin's method, and our own script averages over energy, so counts and shares are approximate.", "A shell's centre is the mean energy of the middle 80% of its filled states, over all its element's atoms, and its marks are the means around their 10% and 90% points. Its count includes its share of the bonds, so a formally empty shell has one too.", "Energies are from the valence-band top, and states are counted down to −17 eV. A shell may have gaps between its marks, so its centre is a mean and needn't be a level. Weight in a distant band can pull a mark far out, and the centre too.", "The shares of the highest filled and the lowest empty state are means over any states that are degenerate with them. Those within 0.3 eV can differ, since a flatter band nearby can outweigh that state.", "The rest of the states lies in shells that aren't named, such as most elements' outer s, or in no orbital, as between the atoms. Most metals' empty p shells aren't projected on, so their neighbours' counts and shares take in part of that weight.", "The empty d shell of Ca is projected on for the shares, and not for the counts.", "The d shell of Ca is wide enough to take in part of the neighbours' states, so its weight in the filled states can be too high.", "These states are calculated without spin–orbit coupling, which would split Pb 6p.", "The remaining notes are on the crystal's structure and ground state.", "The gap in r²SCAN is typically 20 to 30% too narrow, by our tests."], "structure": {"cell": {"a": 7.047, "b": 12.205, "c": 7.042, "beta": 109.5}, "sites": [["Ca", "2a", 0, 0, 0], ["Ca", "4g", 0, 0.3353, 0], ["Ca", "4h", 0, 0.1673, 0.5], ["Pb", "2d", 0, 0.5, 0.5], ["S", "4i", 0.2429, 0, 0.7557], ["S", "8j", 0.2437, 0.1712, 0.2453]], "relaxed_in": "r²SCAN", "starting_structure": "a calculated one from the Alexandria database"}, "values": {"filled_shells": {"Pb 6s": {"electrons_per_atom": 2.0, "centre_eV": -6.16, "lower_mark_eV": -9.0, "upper_mark_eV": -0.2}, "Pb 6p": {"electrons_per_atom": 1.6, "centre_eV": null, "lower_mark_eV": null, "upper_mark_eV": -1.8}, "S 3p": {"electrons_per_atom": 5.3, "centre_eV": -1.68, "lower_mark_eV": -2.9, "upper_mark_eV": -0.7}}, "shares_within_0.3_eV_of_the_valence_band_top_percent": {"S 3p": 66, "Pb 6s": 19, "Ca 3d": 11, "the rest": 3}, "shares_within_0.3_eV_of_the_conduction_band_bottom_percent": {"Ca 3d": 88, "S 3p": 3, "the rest": 10}, "shares_of_the_highest_filled_state_percent": {"S 3p": 66, "Pb 6s": 20, "Ca 3d": 13, "the rest": 2}, "shares_of_the_lowest_empty_state_percent": {"Ca 3d": 90, "S 3p": 1, "the rest": 10}}, "ground_state": {"method": "r²SCAN", "program": "our DFT code", "energy_above_hull_meV_per_atom": 13, "magnetic_order": "none"}, "notes_on_the_results": {"notes": ["Part of Pb 6p lies far down, among the s bands, which pull its lower mark down to −11.5 eV, and can pull its centre too, which comes out at −3.82 eV, so neither is given as a value."]}, "run_times": {"this_property": ["Our DFT code, r²SCAN single point with density of states, 2 runs (12 atoms, 100 k-points, 900-point k-mesh for the density of states): 45 to 54 s each on 16 vCPUs (Intel Xeon).", "Of these, the runs added for the analysis of the shells (methods run: r²SCAN) used 12 vCPU-minutes.", "Of these, the runs added for the analysis of the band edges (methods run: r²SCAN) used 14 vCPU-minutes.", "A calculation may also rest on runs that weren't added for it."]}}